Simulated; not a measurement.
{"formula": "CuZnP2O7", "space_group": "P-1", "property": "relaxed structure and formation energy", "method": {"name": "r²SCAN+U (U = 3 eV on Cu)", "program": "dft", "known_error": "On oxides, oxysalts and halides of mono- and divalent Cu in our tests, each left out of the fit of its elements' energies, it missed measured formation enthalpies by 0.02 eV per atom on average. Its competing phases and elements may have used any of our builds. Put on one zero, their energies agreed within 0.13 meV per atom in nine of ten, but about one magnetic run in fifty ended in another state."}, "notes": ["The hull is built from a list of measured and predicted phases of these elements, in the same method. Most of those were relaxed by a learned potential and then loosely by DFT, which in a few left the potential's cell as it was.", "The energies of the metals with a U, and of O₂, F₂ and Cl₂, each have a shift that is fitted to measured formation enthalpies.", "A label such as P1 counts that element's sites, in the structure's order.", "The formation energy is relative to Cu's fitted energy, hcp Zn, black P (measured enthalpies usually start from red P or else from white P, which lies higher) and O₂'s fitted energy.", "Its gap is called direct or indirect in the zone of the magnetic cell, which is twice as large as the crystal's primitive cell and folds its bands.", "In our tests on ten oxides and oxychlorides of divalent Cu, the gap in r²SCAN with a U missed measured ones by 0.4 eV on average, and was from 1.0 too narrow to 0.4 too wide.", "r²SCAN+U can choose the wrong magnetic order, or give one to a crystal that really has none."], "caution": "Some of these results are doubtful; see the notes after them.", "structure": {"cell": {"a": 5.374, "b": 6.318, "c": 7.446, "alpha": 98.54, "beta": 88.33, "gamma": 108.12}, "sites": [["Cu", "2i", 0.2246, 0.1593, 0.3199], ["Zn", "2i", 0.1749, 0.6574, 0.8531], ["P", "2i", 0.2724, 0.197, 0.8812], ["P", "2i", 0.3184, 0.6895, 0.4094], ["O", "2i", 0.1028, 0.9518, 0.8225], ["O", "2i", 0.1041, 0.3507, 0.9265], ["O", "2i", 0.1447, 0.4519, 0.3334], ["O", "2i", 0.1949, 0.8686, 0.392], ["O", "2i", 0.4128, 0.6967, 0.6036], ["O", "2i", 0.417, 0.2723, 0.7013], ["O", "2i", 0.4635, 0.2146, 0.0307]], "relaxed_in": "r²SCAN+U (U = 3 eV on Cu)", "before_relaxation": {"source": "a calculated one from the Materials Project", "space_group": "P-1", "cell": {"a": 5.605, "b": 6.346, "c": 7.499, "alpha": 96.2, "beta": 90.25, "gamma": 109.5}, "sites": [["Cu", "2i", 0.228, 0.1405, 0.3185], ["Zn", "2i", 0.1738, 0.6764, 0.8562], ["P", "2i", 0.2802, 0.216, 0.8884], ["P", "2i", 0.328, 0.6713, 0.3914], ["O", "2i", 0.1098, 0.971, 0.817], ["O", "2i", 0.1257, 0.3696, 0.9431], ["O", "2i", 0.1435, 0.4257, 0.3453], ["O", "2i", 0.2158, 0.836, 0.3258], ["O", "2i", 0.4201, 0.7206, 0.5906], ["O", "2i", 0.4214, 0.3203, 0.7163], ["O", "2i", 0.462, 0.2096, 0.0366]]}}, "values": {"formation_energy_eV_per_atom": -2.101, "energy_above_hull_meV_per_atom": 0, "band_gap_eV": 2.4, "gap_is_direct": false, "least_direct_gap_eV": 2.43, "density_g_per_cm3": 4.23, "volume_Å3_per_atom": 10.8, "magnetic_order": "antiferromagnetic", "kind_of_order_is_decided_in_this_method": true, "net_moment_μB_per_formula_unit": 0.0, "dimensions_of_bonding": 3, "is_polar": false, "nearest_neighbours_Å": {"P–O": 1.5, "Cu–O": 1.94, "Zn–O": 2.01}, "neighbours": {"Cu": "5 O (4 at 1.94 to 2.01 and 1 at 2.49 Å) [1 more O at 2.96 Å]", "Zn": "6 O at 2.01 to 2.22 Å [ZnO₆ octahedron, uneven bonds, angles 76 to 112°]", "P1 and P2": "4 O at 1.50 to 1.59 Å", "O1, O3 and O5": "1 P at 1.53 to 1.54 Å, 1 Cu at 1.94 to 2.01 Å and 1 Zn at 2.06 to 2.22 Å", "O2": "1 P at 1.52 Å and 2 Zn at 2.01 and 2.19 Å", "O4": "1 P at 1.50 Å and 1 Cu at 1.95 Å (P–O–Cu 149°)", "O6": "2 P at 1.59 Å (146° apart)", "O7": "1 P at 1.50 Å, 1 Zn at 2.02 Å (P–O–Zn 151°) and 1 Cu at 2.49 Å"}, "shortest_distances_of_other_pairs_Å": {"Cu–Zn": 3.12, "Zn–Zn": 3.32, "Cu–Cu": 3.91}, "lowest_mixture_of_other_formulas": [{"formula": "Cu2P2O7", "space_group": "C2/c", "share_of_atoms": 0.5, "formation_energy_eV_per_atom": -1.918, "structure_is_from": "the Materials Project"}, {"formula": "Zn2P2O7", "space_group": "Pbcm", "share_of_atoms": 0.5, "formation_energy_eV_per_atom": -2.282, "structure_is_from": "the Materials Project"}], "energy_above_that_mixture_meV_per_atom": -1}, "notes_on_the_results": {"notes": ["DFT reaches this structure both by itself and after a learned potential has taken the relaxation's first steps. No distortion of lower symmetry was looked for, except any that an order of spins or orbitals brings, so the crystal may be unstable against one.", "The crystal's relaxation moved far from the starting structure.", "Through its 5 O, Cu shares edges with 2 Zn, and corners with 5 P. Through its 6 O, Zn shares edges with 2 Cu and 1 Zn, and corners with 6 P. Through its 4 O, P1 shares corners with 2 Cu, 4 Zn and 1 P (P–O–P 146°). Through its 4 O, P2 shares corners with 3 Cu, 2 Zn and 1 P (P–O–P 146°).", "The Zn₂P₂O₇ in the mixture lies 3 meV per atom below a measured form, which is in space group C2/c (COD 2310787).", "Another structure of this formula, one from the Materials Project in space group P-1 too but with its atoms arranged differently, lies 11 meV per atom above the crystal.", "Occupations of the d shells' natural orbitals, out of 1 for each spin, with U = 3 eV on Cu: Cu, majority 1.00 × 3, 0.99 × 2 and minority 1.00 × 3, 0.99, 0.27.", "The electrons with a U may settle in several states, and this is the lowest that a search found in this cell."]}, "run_times": {"relaxation_and_ground_state": ["The learned potential PET-MAD, first guess at the structure, which DFT may not use (22 atoms): 11 s on 4 vCPUs (AMD EPYC).", "r²SCAN+U single point, 28 runs (spin-polarised): from 5 s (22 atoms, 60 k-points, light settings) to 81 s (44 atoms, 96 k-points) on 16 vCPUs, summing to 8.9 min.", "r²SCAN+U single point (22 atoms, 48 k-points, light settings): 10 s on 4 vCPUs (AMD EPYC).", "r²SCAN+U search for the lowest filling of the orbitals, 2 runs (22 atoms, 12 k-points, spin-polarised, light settings): 45 to 50 s each on 4 vCPUs (AMD EPYC).", "r²SCAN+U search for the lowest filling of the orbitals (44 atoms, 8 k-points, spin-polarised, light settings): 12 s on 16 vCPUs (Intel Xeon).", "r²SCAN+U relaxation, 2 runs (22 atoms, spin-polarised): 21 s (24 k-points, 8 steps) and 48 s (48 k-points, 7 steps) on 16 vCPUs (Intel Xeon).", "r²SCAN+U single point with band energies, 3 runs (44 atoms, 96 k-points, spin-polarised): from 55 s (bands at 15 k-points) to 2.0 min (bands at 70 k-points) on 16 vCPUs (Intel Xeon), summing to 4.8 min.", "Together these used 4.2 vCPU-hours."]}}